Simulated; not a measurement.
{"formula": "TaNbNi2B2", "space_group": "Amm2", "property": "Bader charges", "method": {"name": "r²SCAN, with Bader's analysis of the density", "program": "our DFT code", "known_error": "In our tests on over 100 crystals, our DFT code's and VASP's mean charges of an element differed by 0.01 e in the median, and by about 0.3 e at most, in perchlorates, where our DFT code's match a calculation with all the electrons."}, "notes": ["A Bader charge is not an oxidation state: in a salt it's usually smaller, and in an alloy it also counts how the atoms share the space.", "Our own script averages the atoms' charges, and gives any maximum of the density on a bond between two like atoms of a non-metal or metalloid to those atoms.", "Electrons between the atoms, as in an electride, count as an atom's unless the density has a maximum there.", "The values leave out spin–orbit coupling."], "values": {"mean_charges_e": {"Ta": 1.47, "Nb": 1.37, "Ni": -0.45, "B": -0.97}, "mean_basin_volumes_Å3": {"Ta": 12.0, "Nb": 11.9, "Ni": 12.4, "B": 8.7}}, "structure": {"cell": {"a": 3.059, "b": 3.271, "c": 13.231}, "sites": [["Ta", "2a", 0, 0, 0], ["Nb", "2b", 0.5, 0, 0.1978], ["Ni", "2a", 0, 0, 0.8041], ["Ni", "2b", 0.5, 0, 0.3952], ["B", "2a", 0, 0, 0.6337], ["B", "2b", 0.5, 0, 0.5636]], "relaxed_in": "r²SCAN", "starting_structure": "a calculated one from the Open Quantum Materials Database"}, "ground_state": {"method": "r²SCAN", "program": "our DFT code", "energy_above_hull_meV_per_atom": 29, "magnetic_order": "none"}, "run_times": {"this_property": ["Our DFT code, r²SCAN single point with Bader charges (6 atoms, 1,404 k-points): 44 s on 4 vCPUs (AMD EPYC)."]}}